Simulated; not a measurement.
{"formula": "RhPt", "space_group": "R-3m", "property": "Bader charges", "method": {"name": "r²SCAN, with Bader's analysis of the density", "program": "our DFT code", "known_error": "In our tests on over 100 crystals, our DFT code's and VASP's mean charges of an element differed by 0.01 e in the median, and by about 0.3 e at most, in perchlorates, where our DFT code's match a calculation with all the electrons."}, "notes": ["A Bader charge is not an oxidation state: in a salt it's usually smaller, and in an alloy it also counts how the atoms share the space.", "Our own script averages the atoms' charges, and gives any maximum of the density on a bond between two like atoms of a non-metal or metalloid to those atoms.", "Electrons between the atoms, as in an electride, count as an atom's unless the density has a maximum there.", "The values leave out spin–orbit coupling."], "structure": {"cell": {"a": 2.735, "c": 26.922}, "sites": [["Rh", "6c", 0, 0, 0.1276], ["Pt", "6c", 0, 0, 0.3772]], "relaxed_in": "r²SCAN", "starting_structure": "a calculated one from the Alexandria database"}, "values": {"mean_charges_e": {"Rh": 0.1, "Pt": -0.1}, "mean_basin_volumes_Å3": {"Rh": 13.7, "Pt": 15.4}}, "ground_state": {"method": "r²SCAN", "program": "our DFT code", "energy_above_hull_meV_per_atom": 20, "magnetic_order": "none"}, "notes_on_the_results": {"notes": ["The remaining notes are on the crystal's structure and ground state.", "The crystal lies 20 meV per atom above another structure of this formula, one from Alexandria in space group I4_1/amd."]}, "run_times": {"this_property": ["Our DFT code, r²SCAN single point with Bader charges (4 atoms, 3,456 k-points): 10 s on 4 vCPUs (AMD EPYC)."]}}